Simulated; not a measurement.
{"formula": "La3GaTe6", "space_group": "Cmc2_1", "property": "effective masses", "method": {"name": "r²SCAN+rVV10 without spin–orbit coupling or phonons, as the bare bands' conductivity masses, averaged over each edge's carriers at 300 K", "program": "The DFT code and BoltzTraP2 26.3.1", "known_error": "In our tests against HSE06 with spin–orbit coupling, r²SCAN's mean masses were 8% off for the electrons of 12 semiconductors and 13% off for the holes of nine, which were mostly too light."}, "notes": ["A carrier's mass is the harmonic mean over directions.", "The distance to the next band is the least at one k-point, among the states within 0.1 eV of the edge.", "Spin–orbit coupling on its heavy atoms can change the masses markedly.", "Coordinates of k are in the reciprocal axes of the conventional cell.", "The remaining notes are on the crystal's structure and ground state.", "Without spin–orbit coupling, a narrow gap in r²SCAN+rVV10 of a compound of Sb, Te, Hg or Tl can be too wide as well as too narrow.", "With spin–orbit coupling a gap in r²SCAN+rVV10 is usually too narrow, so it needn't be nearer the real one than the gap without."], "caution": "The crystal's structure or ground state is in some doubt; see the notes after the results.", "values": {"electron_mass_mₑ": 0.69, "electron_masses_by_direction_mₑ": {"along c": 0.49, "along a": 0.67, "along b": 1.2}, "electron_density_of_states_mass_mₑ": 1.1, "effective_density_of_conduction_states_at_300_K_per_cm3": 3e+19, "conduction_bottom_at": "near k = (0, 0, 0.33)", "distance_to_the_next_conduction_band_eV": 0.17, "hole_mass_mₑ": 0.58, "hole_masses_by_direction_mₑ": {"along a": 0.26, "along c": 0.94, "along b": 4.3}, "hole_density_of_states_mass_mₑ": 0.89, "effective_density_of_valence_states_at_300_K_per_cm3": 2.1e+19, "valence_top_at": "Γ", "distance_to_the_next_valence_band_eV": 0.08}, "structure": {"cell": {"a": 12.512, "b": 15.355, "c": 7.444}, "sites": [["La", "4a", 0, 0.0983, 0], ["La", "8b", 0.1809, 0.4031, 0.1084], ["Ga", "4a", 0, 0.2974, 0.6476], ["Te", "4a", 0, 0.279, 0.2979], ["Te", "4a", 0, 0.4584, 0.7867], ["Te", "8b", 0.1624, 0.0364, 0.3034], ["Te", "8b", 0.1681, 0.2361, 0.8176]], "relaxed_in": "r²SCAN+rVV10", "starting_structure": "a calculated one from the Alexandria database"}, "ground_state": {"method": "r²SCAN+rVV10", "program": "dft", "energy_above_hull_meV_per_atom": 52, "magnetic_order": "none"}, "notes_on_the_results": {"notes": ["The remaining notes are on the crystal's structure and ground state.", "The ground state's band edges weren't searched for again with spin–orbit coupling, so its gap with that may be too wide."]}, "run_times": {"this_property": ["r²SCAN+rVV10 single point with band energies, 6 runs (20 atoms, 3×3×3 k-mesh): from 25 s (bands at 24 k-points) to 3.5 min (bands at 320 k-points) on 16 vCPUs (AMD EPYC), summing to 13 min.", "r²SCAN+rVV10 single point with band energies (20 atoms, 3×3×3 k-mesh, bands at 1 k-point): 37 s on 4 vCPUs (AMD EPYC).", "BoltzTraP2, band interpolation and Boltzmann transport (20 atoms, 7 bands, 638 irreducible k-points): 13 s on 4 vCPUs (AMD EPYC).", "Together these used 3.6 vCPU-hours."]}}